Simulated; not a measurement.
{"formula": "La3FeWO6S3", "space_group": "P6_3/m", "property": "Bader charges", "method": {"name": "r²SCAN, with Bader's analysis of the density", "program": "our DFT code", "known_error": "In our tests on over 100 crystals, our DFT code's and VASP's mean charges of an element differed by 0.01 e in the median, and by about 0.3 e at most, in perchlorates, where our DFT code's match a calculation with all the electrons."}, "notes": ["A Bader charge is not an oxidation state: in a salt it's usually smaller, and in an alloy it also counts how the atoms share the space.", "Our own script averages the atoms' charges, and gives any maximum of the density on a bond between two like atoms of a non-metal or metalloid to those atoms.", "The values leave out spin–orbit coupling.", "The remaining notes are on the crystal's structure and ground state.", "r²SCAN can choose the wrong magnetic order, or give one to a crystal that really has none."], "caution": "The crystal's structure or ground state is in some doubt; see the notes after the results.", "values": {"mean_charges_e": {"La": 2.15, "Fe": 1.27, "W": 3.06, "O": -1.24, "S": -1.1}, "mean_basin_volumes_Å3": {"La": 18.1, "Fe": 9.1, "W": 9.2, "O": 12.4, "S": 22.8}}, "structure": {"cell": {"a": 9.465, "c": 5.545}, "sites": [["La", "6h", 0.4082, 0.089, 0.25], ["Fe", "2b", 0, 0, 0], ["W", "2c", "1/3", "2/3", 0.25], ["O", "12i", 0.1633, 0.5285, 0.0262], ["S", "6h", 0.045, 0.8171, 0.25]], "relaxed_in": "r²SCAN", "starting_structure": "a calculated one from the Open Quantum Materials Database"}, "ground_state": {"method": "r²SCAN", "program": "our DFT code", "energy_above_hull_meV_per_atom": 0, "magnetic_order": "antiferromagnetic"}, "notes_on_the_results": {"notes": ["The remaining notes are on the crystal's structure and ground state.", "Without a U, the gap in r²SCAN of a compound with moments on an open d shell can be several times too narrow."]}, "run_times": {"this_property": ["Our DFT code, r²SCAN single point with Bader charges (28 atoms, 112 k-points, spin-polarised): 45 s on 16 vCPUs (AMD EPYC)."]}}